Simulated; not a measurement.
{"material": "amorphous Al₃₇In₃₅Sn₂₈ oxide", "family": "amorphous oxide semiconductors", "design": {"base": "In", "second": "Al", "second_percent": 37, "third": "Sn", "third_percent": 28, "fourth": null, "fourth_percent": 0}, "nominal_atomic_percent": {"Al": 14.02, "In": 13.26, "O": 62.12, "Sn": 10.61}, "method": "One cell of this glass, which learned potentials quenched from the melt and DFT then relaxed. One cell's values scatter about the glass's. Springs kept the hot anions from pairing. So fast a quench leaves more disorder than a real glass has, and the composition may really crystallise or unmix. VASP then calculated the cells in r²SCAN+rVV10 at one k-point, without spin. A cell counts as relaxed if no force is over 0.15 eV/Å. A learned potential proposes how the ions follow a strain or a field, and directions in which it slides are pinned. That can leave one cell's modulus a fifth too high. The moduli are Voigt's averages, an upper bound. Neighbours are counted within 1.32 times the cation's usual distance to its three nearest anions, and their means are over the cations. The mean bond length averages each kind of bond's median. The formation energy is from the elements' crystals and molecules, whose runs had their own cutoff and k-meshes, with no correction. The electrons' responses are plain r²SCAN's. The spectrum is of independent electrons on a finer mesh, with the empty bands raised by HSE06's shift. Tauc's line is fitted where α is 30,000 to 200,000 per cm, and no gap is given where it ends well below the cells' lowest transitions. The index is at 633 nm, from ε∞ in a finite field, with that spectrum's dispersion.", "check_against_measurements": {"summary": "Against measurements on dense films and bulk glasses of oxides and oxynitrides, this method's mean error, and its root-mean-square error in a change, were: density 1% low and 5% (45 cases); Young's modulus 18% low and 21% (29 cases); index 1% high and 3% (34 cases); dielectric constant κ 3% low and 37% (76 cases); Tauc gap 13% low and 23% (31 cases, and 1 with no value). Over amorphous materials of all sorts, they were 1% high and 2% for 50 bond lengths, and 1% high and 13% for 53 coordination numbers. No formation energy or thermal conductivity was compared.", "properties": {"density": {"bar": "met", "least_change_taken_as_resolved": "12%"}, "Young's modulus": {"bar": "missed, with an error in a change of 21% (23% among films), against a bar of 11% and 64% for predicting no change", "least_change_taken_as_resolved": "26%"}, "refractive index": {"bar": "missed, with an error in a change of 4.1% among films, against a bar of 3.5% and 19% for predicting no change", "least_change_taken_as_resolved": "7%"}, "dielectric constant κ": {"bar": "missed, with an error in a change of 37% (45% among films), against a bar of 15% and 90% for predicting no change", "least_change_taken_as_resolved": "57%"}, "mean bond length": {"bar": "missed, with an error in a change of 2.7% among films, against a bar of 2% and 22% for predicting no change", "least_change_taken_as_resolved": "4%"}, "mean coordination number": {"bar": "missed, with an error in a change of 13% (15% among films), against a bar of 10% and 69% for predicting no change", "least_change_taken_as_resolved": "17%"}}}, "atoms_in_the_cell": {"Al": 15, "In": 13, "O": 64, "Sn": 11}, "density_g_per_cm3": 5.734, "youngs_modulus_gpa": 138.013, "mean_coordination": 5.308, "mean_bond_length_angstrom": 2.017, "formation_energy_ev_per_atom": -2.315, "static_dielectric_constant": 13.41, "refractive_index": 1.951, "bulk_modulus_gpa": 115.257, "shear_modulus_gpa": 53.065, "electronic_dielectric_constant": 3.669, "hse06_gap_between_levels_at_gamma_ev": 2.833, "failures": [], "structure_from_the_learned_potential": {"cubic_cell_side_angstrom": 10.7, "positions_angstrom": {"Al": [[6.754, 8.5, 6.708], [3.492, 1.473, 2.188], [1.133, 0.954, 8.763], [3.995, 1.339, 9.845], [1.698, 3.816, 7.969], [0.908, 9.276, 6.803], [5.427, 10.403, 4.34], [9.204, 10.404, 7.224], [0.312, 1.135, 5.654], [0.126, 6.17, 6.438], [1.084, 5.932, 10.443], [2.825, 7.693, 8.912], [8.819, 0.271, 4.252], [5.874, 5.844, 1.533], [1.632, 4.054, 4.884]], "In": [[4.176, 9.985, 7.628], [2.902, 6.934, 5.794], [9.661, 2.14, 9.945], [9.766, 7.915, 4.257], [8.063, 5.552, 7.448], [4.479, 9.338, 1.21], [2.995, 6.748, 2.703], [5.066, 3.93, 3.8], [3.498, 2.007, 5.956], [6.995, 1.465, 2.193], [4.722, 4.882, 7.084], [0.548, 2.34, 2.455], [0.63, 9.709, 1.04]], "O": [[5.183, 0.381, 9.017], [1.704, 0.6, 2.321], [9.255, 5.584, 2.484], [9.076, 1.254, 6.156], [7.451, 9.95, 7.396], [0.587, 2.629, 8.666], [6.835, 4.35, 0.84], [0.328, 8.909, 3.006], [7.882, 2.788, 3.718], [3.874, 0.163, 3.479], [2.529, 8.76, 1.738], [9.022, 0.474, 8.92], [6.273, 4.989, 8.393], [10.086, 8.88, 7.825], [7.239, 1.685, 0.026], [8.265, 4.054, 6.002], [0.573, 0.538, 10.366], [2.841, 0.918, 8.583], [9.708, 6.051, 5.109], [0.354, 0.277, 7.323], [2.502, 2.836, 1.414], [1.234, 7.513, 9.683], [3.109, 3.172, 4.261], [4.646, 0.335, 5.954], [9.996, 6.12, 7.949], [8.574, 10.682, 2.404], [1.259, 4.862, 6.566], [7.77, 7.304, 8.775], [5.43, 8.247, 7.839], [6.992, 0.631, 4.619], [1.989, 4.697, 9.556], [3.351, 6.433, 7.769], [5.853, 8.863, 5.162], [9.316, 9.631, 5.389], [4.78, 5.921, 5.25], [4.572, 3.024, 10.073], [6.664, 5.355, 3.327], [6.929, 2.142, 8.032], [3.895, 0.575, 0.688], [6.066, 10.0, 2.432], [3.235, 8.252, 4.284], [4.068, 8.366, 10.013], [8.551, 3.967, 9.552], [3.369, 3.42, 7.512], [5.504, 3.162, 5.737], [10.358, 1.122, 4.0], [1.503, 10.36, 5.411], [2.113, 5.703, 4.291], [7.094, 7.04, 0.764], [10.06, 6.052, 10.585], [7.333, 6.984, 6.029], [2.031, 5.759, 1.162], [9.497, 8.79, 0.346], [5.13, 2.257, 2.515], [0.171, 3.777, 3.915], [1.404, 2.452, 5.974], [9.829, 3.036, 1.098], [7.898, 7.996, 3.326], [0.863, 7.692, 5.967], [5.096, 7.38, 2.436], [6.678, 9.401, 10.508], [4.889, 5.891, 10.586], [4.35, 4.964, 2.131], [2.414, 8.95, 7.717]], "Sn": [[8.803, 4.803, 0.773], [7.309, 2.258, 5.961], [7.097, 0.268, 9.186], [8.939, 4.46, 4.071], [5.953, 7.47, 9.709], [9.708, 7.665, 9.332], [6.231, 7.104, 4.23], [2.117, 9.761, 3.628], [7.751, 8.941, 1.555], [6.568, 3.414, 9.685], [3.394, 4.375, 0.441]]}}, "structure_relaxed_by_dft": {"cubic_cell_side_angstrom": 10.698, "positions_angstrom": {"Al": [[6.755, 8.5, 6.696], [3.492, 1.468, 2.179], [1.122, 0.96, 8.752], [3.986, 1.336, 9.835], [1.695, 3.836, 7.98], [0.911, 9.275, 6.8], [5.431, 10.404, 4.325], [9.2, 10.401, 7.222], [0.303, 1.138, 5.645], [0.125, 6.167, 6.437], [1.083, 5.945, 10.463], [2.822, 7.69, 8.916], [8.812, 0.261, 4.241], [5.88, 5.83, 1.54], [1.621, 4.054, 4.882]], "In": [[4.189, 9.967, 7.616], [2.903, 6.94, 5.8], [9.639, 2.164, 9.937], [9.768, 7.907, 4.251], [8.069, 5.54, 7.455], [4.485, 9.325, 1.198], [3.002, 6.743, 2.711], [5.075, 3.926, 3.803], [3.492, 2.003, 5.962], [7.001, 1.484, 2.185], [4.724, 4.877, 7.076], [0.536, 2.342, 2.449], [0.637, 9.684, 1.019]], "O": [[5.179, 0.367, 9.019], [1.707, 0.608, 2.312], [9.275, 5.603, 2.488], [9.075, 1.25, 6.15], [7.45, 9.944, 7.403], [0.576, 2.638, 8.657], [6.828, 4.327, 0.858], [0.333, 8.89, 2.987], [7.868, 2.799, 3.699], [3.871, 0.168, 3.48], [2.535, 8.752, 1.726], [9.018, 0.485, 8.916], [6.261, 5.011, 8.4], [10.09, 8.885, 7.834], [7.244, 1.691, 0.023], [8.261, 4.045, 6.006], [0.565, 0.531, 10.357], [2.834, 0.915, 8.57], [9.695, 6.044, 5.117], [0.347, 0.277, 7.314], [2.502, 2.836, 1.409], [1.238, 7.533, 9.708], [3.114, 3.189, 4.27], [4.65, 0.335, 5.948], [10.005, 6.123, 7.954], [8.572, 10.673, 2.395], [1.257, 4.86, 6.566], [7.776, 7.296, 8.776], [5.44, 8.23, 7.832], [6.994, 0.639, 4.615], [1.98, 4.711, 9.562], [3.348, 6.428, 7.778], [5.856, 8.867, 5.157], [9.303, 9.621, 5.39], [4.779, 5.928, 5.238], [4.572, 3.015, 10.073], [6.687, 5.349, 3.332], [6.914, 2.143, 8.041], [3.905, 0.57, 0.682], [6.062, 9.997, 2.437], [3.237, 8.254, 4.287], [4.077, 8.337, 10.013], [8.535, 4.005, 9.537], [3.361, 3.425, 7.518], [5.507, 3.163, 5.751], [10.349, 1.119, 3.989], [1.489, 10.351, 5.402], [2.101, 5.709, 4.297], [7.12, 6.996, 0.757], [10.057, 6.065, 10.598], [7.338, 6.98, 6.029], [2.034, 5.759, 1.178], [9.487, 8.785, 0.351], [5.126, 2.255, 2.517], [0.153, 3.776, 3.915], [1.399, 2.452, 5.955], [9.821, 3.068, 1.087], [7.898, 7.988, 3.324], [0.856, 7.691, 5.97], [5.115, 7.371, 2.429], [6.679, 9.376, 10.506], [4.901, 5.864, 10.588], [4.356, 4.965, 2.136], [2.416, 8.944, 7.717]], "Sn": [[8.78, 4.838, 0.777], [7.307, 2.254, 5.976], [7.095, 0.264, 9.195], [8.922, 4.468, 4.064], [5.958, 7.431, 9.693], [9.704, 7.665, 9.333], [6.233, 7.1, 4.231], [2.115, 9.761, 3.617], [7.748, 8.93, 1.555], [6.558, 3.426, 9.681], [3.396, 4.379, 0.446]]}}, "run_times": ["melt and quench on the learned potential PET-MAD-S 1.6 (with VASP's single points, to correct its pressure), 6 runs (100 to 103 atoms): 2,999 to 4,299 s each on 16 vCPUs (AMD EPYC).", "r²SCAN+rVV10 relaxation in VASP, 6 runs (100 to 103 atoms): 355 to 1,814 s each on 16 vCPUs (AMD EPYC, Intel Xeon).", "r²SCAN response to a field in VASP, 4 runs (100 to 103 atoms): 1,667 to 3,076 s each on 16 vCPUs (AMD EPYC, Intel Xeon).", "r²SCAN+rVV10 force constants in VASP, 4 runs (100 to 103 atoms): 747 to 1,162 s each on 16 vCPUs (AMD EPYC, Intel Xeon).", "r²SCAN+rVV10 elastic constants in VASP, 6 runs (100 to 103 atoms): 1,037 to 1,899 s each on 16 vCPUs (AMD EPYC, Intel Xeon).", "HSE06 levels in VASP, 4 runs (100 to 103 atoms): 103 to 267 s each on 16 vCPUs (AMD EPYC, Intel Xeon).", "r²SCAN optical spectrum in VASP, 4 runs (100 to 103 atoms): 827 to 1,879 s each on 16 vCPUs (AMD EPYC, Intel Xeon)."]}